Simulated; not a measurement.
{"formula": "HfTiPd4", "space_group": "C2/m", "property": "orbital make-up of the electronic states", "method": {"name": "r²SCAN, with Löwdin's projections of the states", "program": "our DFT code", "known_error": "In our tests on 61 crystals, our DFT code and VASP agreed within 0.05 eV on a centre and 1 point on a share nine times in ten, but another choice of orbitals often changes a share by 10 to 60% of itself, and typically moves a centre by 0.1 eV, or by 0.3 for an early metal's d and 0.7 for a metal's p."}, "notes": ["Our DFT code projects the states on free atoms' orbitals, made orthogonal by Löwdin's method, and our own script averages over energy, so counts and shares are approximate.", "A shell's centre is the mean energy of the middle 80% of its filled states, over all its element's atoms, and its marks are the means around their 10% and 90% points. Its count includes its share of the bonds, so a formally empty shell has one too.", "Energies are from the Fermi level, and states are counted down to −12 eV, or −17 for Hf 5d and Ti 3d. A shell may have gaps between its marks, so its centre is a mean and needn't be a level. Weight in a distant band can pull a mark far out, and the centre too.", "Densities of states are of both spins, and are converged to about 5%, except beside narrow peaks and in dips. Those at the Fermi level are averaged over about 0.1 eV, so beside a steep edge they take in its tail.", "The rest of the states lies in shells that aren't named, such as most elements' outer s, or in no orbital, as between the atoms. Most metals' empty p shells aren't projected on, so their neighbours' counts and shares take in part of that weight.", "These states are calculated without spin–orbit coupling, which would split Hf 5d."], "values": {"filled_shells": {"Hf 5d": {"electrons_per_atom": 2.9, "centre_eV": -2.8, "lower_mark_eV": -4.9, "upper_mark_eV": -0.3}, "Ti 3d": {"electrons_per_atom": 2.7, "centre_eV": -1.99, "lower_mark_eV": -4.6, "upper_mark_eV": -0.2}, "Pd 4d": {"electrons_per_atom": 9.3, "centre_eV": -3.23, "lower_mark_eV": -4.8, "upper_mark_eV": -1.5}}, "states_at_the_fermi_level_per_eV_per_atom": 0.5, "mean_states_per_eV_per_atom_in_ranges_from_the_fermi_level": {"−1.5 to 0 eV": 0.77, "−0.3 to 0 eV": 0.59, "0 to 0.3 eV": 0.47, "0 to 1.5 eV": 0.57}, "shares_at_the_fermi_level_percent": {"Ti 3d": 32, "Hf 5d": 23, "Pd 4d": 17, "the rest": 28}, "states_at_the_fermi_level_per_eV_per_atom_of_its_element": {"Hf 5d": 0.68, "Ti 3d": 0.97, "Pd 4d": 0.13}}, "structure": {"cell": {"a": 4.72, "b": 8.668, "c": 4.714, "beta": 94.7}, "sites": [["Hf", "2a", 0, 0, 0], ["Ti", "2d", 0, 0.5, 0.5], ["Pd", "4g", 0, 0.3408, 0], ["Pd", "4h", 0, 0.1614, 0.5]], "relaxed_in": "r²SCAN", "starting_structure": "a calculated one from the Alexandria database"}, "ground_state": {"method": "r²SCAN", "program": "our DFT code", "energy_above_hull_meV_per_atom": 52, "magnetic_order": "none"}, "notes_on_the_results": {"notes": ["Within 1.5 eV of the Fermi level the density of states, per eV and atom and averaged over about 0.1 eV, is highest (1.38) at the lower end of that range. Within 1.5 eV of the Fermi level it is lowest (0.42) at +0.60 eV."]}, "run_times": {"this_property": ["Our DFT code, r²SCAN single point with density of states (6 atoms, 648 k-points, 3,584-point k-mesh for the density of states): 21 s on 16 vCPUs (AMD EPYC)."]}}